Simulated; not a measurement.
{"formula": "Y5Zn3", "space_group": "P4/mmm", "property": "plasma frequency and Fermi velocity", "method": {"name": "r²SCAN", "program": "The DFT code and BoltzTraP2 26.3.1", "known_error": "In our tests on 28 metals, its plasma frequencies missed the measured ones by 13% in the median and were mostly too high, most of all in the magnets Fe and FeSn, at 1.7 and 2.6 times the measured."}, "notes": ["BoltzTraP2 interpolated the bands from 1027 irreducible k-points. The sums over the Fermi surface are at 300 K, without spin–orbit coupling, averaged over magnetic domains. The plasma frequency is Drude's, unscreened. All electrons are taken to have one mean free path λ, which isn't calculated. Correlations that make electrons heavier are left out.", "These are the figures of the magnetic order that is given, and can change much with that order.", "The remaining notes are on the crystal's structure and ground state.", "r²SCAN can give a metal moments that are too large, or that the real one lacks, and can choose the wrong order."], "structure": {"cell": {"a": 3.574, "c": 15.925}, "sites": [["Y", "1a", 0, 0, 0], ["Y", "2g", 0, 0, 0.2218], ["Y", "2h", 0.5, 0.5, 0.3892], ["Zn", "1b", 0, 0, 0.5], ["Zn", "2h", 0.5, 0.5, 0.1109]], "relaxed_in": "r²SCAN", "starting_structure": "a calculated one from the Alexandria database"}, "values": {"plasma_frequency_eV": 2.1, "rms_fermi_velocity_1e5_m_per_s": 2.37, "resistivity_times_mean_free_path_1e-16_ohm_m2": 28.5, "lowest_plasma_frequency_eV": 1.38, "highest_plasma_frequency_eV": 2.38, "resistivity_times_mean_free_path_along_best_axis_1e-16_ohm_m2": 22.9, "resistivity_times_mean_free_path_along_worst_axis_1e-16_ohm_m2": 55.8}, "ground_state": {"method": "r²SCAN", "program": "dft", "energy_above_hull_meV_per_atom": 20, "magnetic_order": "antiferromagnetic"}, "notes_on_the_results": {"notes": ["The plasma frequency is 2.38 eV in the ab plane and 1.38 along c, with a root mean square of 2.10. On their own k-mesh, these sums have 0.76 states per eV and atom at the Fermi level.", "The resistivity times λ is 22.9 × 10⁻¹⁶ Ω m² in the ab plane and 55.8 along c, with a harmonic mean of 28.5."]}, "run_times": {"this_property": ["r²SCAN single point with band energies, 8 runs (16 atoms, 256 k-points, spin-polarised): from 65 s (bands at 55 k-points) to 2.4 min (bands at 320 k-points) on 16 vCPUs (AMD EPYC), summing to 15 min.", "BoltzTraP2, band interpolation and Boltzmann transport, 4 runs (16 atoms): from 3 s (24 bands, 55 irreducible k-points) to 11 s (28 bands, 1,027 irreducible k-points) on 4 vCPUs (AMD EPYC), summing to 22 s.", "Together these used 3.9 vCPU-hours."]}}